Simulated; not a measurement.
{"formula": "Li6V5O12", "space_group": "P1", "property": "effective masses", "method": {"name": "r²SCAN+U without spin–orbit coupling or phonons, as the bare bands' conductivity masses, averaged over each edge's carriers at 300 K", "program": "The DFT code and BoltzTraP2 26.3.1"}, "notes": ["A carrier's mass is the harmonic mean over directions.", "The distance to the next band is the least at one k-point, among the states within 0.1 eV of the edge.", "A density-of-states mass is that of one band with both spins which would hold as many carriers.", "The moments are held in their order, which a real crystal may have lost at 300 K. Another order, even of nearly the same energy, can halve or double a heavy mass.", "These masses can depend strongly on the U, and with the same U two codes differed by a quarter in one of our tests. Real carriers in such a crystal may hop as small polarons, which are left out.", "Coordinates of k are in the reciprocal axes of the conventional cell.", "The remaining notes are on the crystal's structure and ground state.", "In our tests on oxides, the gap in r²SCAN with a U missed measured ones by 0.5 eV on average, and was about as often too wide as too narrow.", "r²SCAN+U can choose the wrong magnetic order, or give one to a crystal that really has none."], "caution": "Some of these results are doubtful; see the notes after them.", "structure": {"cell": {"a": 4.95, "b": 4.971, "c": 9.371, "alpha": 93.38, "beta": 93.63, "gamma": 115.97}, "sites": [["Li", "1a", 0, 0, 0], ["Li", "1a", 0.0607, 0.398, 0.2422], ["Li", "1a", 0.257, 0.2308, 0.7549], ["Li", "1a", 0.5682, 0.9129, 0.7432], ["Li", "1a", 0.6617, 0.2983, 0.9918], ["Li", "1a", 0.7766, 0.739, 0.2461], ["V", "1a", 0.3524, 0.6566, 0.993], ["V", "1a", 0.4197, 0.0835, 0.2395], ["V", "1a", 0.5021, 0.5115, 0.5024], ["V", "1a", 0.8591, 0.154, 0.4974], ["V", "1a", 0.9295, 0.5915, 0.7531], ["O", "1a", 0.108, 0.728, 0.1347], ["O", "1a", 0.1457, 0.1533, 0.3792], ["O", "1a", 0.1974, 0.4985, 0.621], ["O", "1a", 0.2766, 0.9192, 0.8704], ["O", "1a", 0.384, 0.3528, 0.1294], ["O", "1a", 0.5168, 0.8321, 0.384], ["O", "1a", 0.6093, 0.2504, 0.6287], ["O", "1a", 0.6258, 0.6228, 0.8844], ["O", "1a", 0.6789, 0.007, 0.1205], ["O", "1a", 0.7523, 0.4056, 0.3695], ["O", "1a", 0.8587, 0.8584, 0.6232], ["O", "1a", 0.9993, 0.3365, 0.8848]], "relaxed_in": "r²SCAN+U (U = 1 eV on V)", "starting_structure": "a calculated one from the Materials Project"}, "values": {"electron_mass_mₑ": 2.3, "electron_masses_by_direction_mₑ": {"at 8° from [11−1]": 1.0, "at 4° from [1−10]": 3.6, "at 28° from [110]": 19}, "electron_density_of_states_mass_mₑ": 2.3, "effective_density_of_conduction_states_at_300_K_per_cm3": 8.9e+19, "conduction_bottom_at": "zone-boundary point k = (−0.5, 0.5, 0.5)", "distance_to_the_next_conduction_band_of_its_spin_eV": 0.28, "distance_to_the_conduction_bottom_of_the_other_spin_eV": 0.81, "hole_mass_mₑ": 6.5, "hole_masses_by_direction_mₑ": {"at 22° from the normal to the ac plane": 3.9, "at 25° from a": 6.6, "at 14° from [111]": 19}, "hole_density_of_states_mass_mₑ": 4.3, "effective_density_of_valence_states_at_300_K_per_cm3": 2.3e+20, "valence_top_at": "near k = (−0.08, 0.01, 0.34)", "distance_to_the_next_valence_band_of_its_spin_eV": 0.16, "distance_to_the_valence_top_of_the_other_spin_eV": 2.3}, "ground_state": {"method": "r²SCAN+U", "program": "dft", "energy_above_hull_meV_per_atom": 48, "magnetic_order": "ferromagnetic", "kind_of_order_is_decided_in_this_method": false}, "notes_on_the_results": {"notes": ["HSE06 puts the valence top at zone-boundary point k = (0, 0, 0.5), so the holes' masses may differ from these.", "The gap of these bands, 0.26 eV, is well under HSE06's, 1.27, but HSE06 can overstate the gaps of such compounds, so either may be the nearer.", "The real crystal may be a metal, without these band edges.", "The remaining notes are on the crystal's structure and ground state.", "The magnetic order is undecided, since the lowest states are too close to rank with confidence.", "The gap depends on the order: in r²SCAN+U and on the same k-points, another state, with a net moment of 3.0 μB per formula unit, has a gap that is 0.16 eV wider."], "on_the_method": {"known_error": "We have no test on magnets or on bands as narrow as its holes', whose masses depend strongly on the functional and the U, and whose real carriers often hop as small polarons."}}, "run_times": {"this_property": ["r²SCAN+U single point with band energies, 6 runs (23 atoms, 196 k-points, spin-polarised): from 49 s (bands at 1 k-point) to 2.7 min (bands at 302 k-points) on 16 vCPUs (Intel Xeon), summing to 12 min.", "BoltzTraP2, band interpolation and Boltzmann transport (23 atoms, 6 bands, 673 irreducible k-points): 12 s on 4 vCPUs (AMD EPYC).", "Together these used 3.3 vCPU-hours."]}}